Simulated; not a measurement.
{"formula": "Cu2ZnSiSe2S2", "space_group": "C2", "property": "point defect", "of": {"defect": "S vacancy"}, "method": {"name": "DD-RSH-CAM supercell at one k-point, with the atoms held where r²SCAN left them after a search in PBEsol, and corrected for its size", "program": "VASP 6.6.1, with our DFT code for the band gap and the permittivities, and pydefect 0.10.1 for the correction", "known_error": "Seven anion vacancies' levels were 0.2 eV from measured ones on average."}, "notes": ["Charges from +2 to −2 were calculated, in a supercell of 48 atoms whose images lie 10.1 Å apart. There, at one mean-value k-point, away from Γ, VASP relaxed 15 defect structures with PBEsol, and then, with r²SCAN, the best at each charge that the defect held. A relaxation stops, often at its first step in the second functional, once it is predicted to gain under 4 meV more in the first or 8 meV in the second, and that gain is counted. One that runs out of steps may have up to 50 meV left. The size correction (after Kumagai and Oba) uses a static permittivity of 9.2 to 10.2 by axis.", "Only the nearest neighbours are listed, so longer bonds may be left out.", "The remaining notes are on the crystal's structure and ground state.", "r²SCAN puts Cu's and Ag's filled d levels too high, so such a compound's gap is typically 0.6 to 1.1 eV too narrow, and can close."], "caution": "Some of these results are doubtful; see the notes after them.", "structure": {"cell": {"a": 12.006, "b": 5.363, "c": 5.373, "beta": 116.04}, "sites": [["Cu", "4c", 0.2502, 0, 0.2811], ["Zn", "2a", 0, 0.4911, 0], ["Si", "2b", 0, 0.0148, 0.5], ["Se", "4c", 0.1277, 0.7682, 0.8631], ["S", "4c", 0.1204, 0.2381, 0.3859]], "relaxed_in": "r²SCAN", "starting_structure": "a calculated one from the Open Quantum Materials Database"}, "values": {"host_band_gap_eV": 2.62, "stable_charges": null, "transition_levels": [{"charges": "+2/0", "above_valence_band_eV": null, "below_conduction_band_eV": null}, {"charges": "0/-1", "above_valence_band_eV": null, "below_conduction_band_eV": null}, {"charges": "-1/-2", "above_valence_band_eV": null, "below_conduction_band_eV": null}]}, "ground_state": {"method": "r²SCAN", "program": "our DFT code", "energy_above_hull_meV_per_atom": 10, "magnetic_order": "none"}, "notes_on_the_results": {"notes": ["VASP then ran DD-RSH-CAM on four of the defect's structures and on the perfect cell, with the atoms held. Those are the states that were stable in r²SCAN or might become so, and the hybrid hasn't tested any other charge. The valence-band top is the perfect cell's highest level, moved by r²SCAN's step from its k-point to the true top, and the gap of 2.6 eV is DD-RSH-CAM's by our DFT code. DD-RSH-CAM's share of exact exchange falls from 100% at short range to 13% at long range, which is the inverse of the crystal's electronic permittivity, and is half way between at 0.4 Å. In our tests DD-RSH-CAM gives Cu₂O its measured gap, but makes those of CuCl, CuBr and CuI 0.5 to 0.8 eV too wide.", "As the Fermi level rises through the gap, the defect's charge seems to go from +2 to 0, then −1, then −2. (+2/0) isn't settled: at a charge of +1, not every starting structure settled in the search for a distortion that traps its electron. Whatever that state's energy, the charges +2 and 0 cross 0.44 eV above the valence-band top and 2.18 eV below the conduction-band bottom. The charge of 0 may not be stable at all, since the state at a charge of +1 may lie lower. (0/−1) isn't settled, and came out 1.84 eV above the valence-band top and 0.78 eV below the conduction-band bottom. (−1/−2) isn't settled, and came out 2.37 eV above the valence-band top and 0.25 eV below the conduction-band bottom.", "Counting from the valence-band top, the study from r²SCAN's energies, in HSE06's gap of 2.1 eV, has (+2/0) unsettled at 0.13 eV; (0/−1) at 1.37 eV; (−1/−2) at 1.83 eV. That puts (0/−1) 0.69 eV and (−1/−2) 0.22 eV below HSE06's conduction-band bottom. Not all of that study's levels are settled.", "At a charge of +2, its nearest Si (at first 2.16 Å away) moves about 0.4 Å outwards, its 2 nearest Cu (at first 2.27 Å away) move about 0.6 Å outwards, and its nearest Zn (at first 2.37 Å away) moves about 0.75 Å outwards. At a charge of 0, one Cu atom nearby moves 1.0 Å towards the site, and then has 1 Cu at 2.42 Å, 2 Se at 2.54 to 2.66 Å, 1 Si at 2.56 Å and 1 Zn at 2.63 Å, while one other Cu atom moves 0.8 Å towards the site. At a charge of −1, with one unpaired electron and 59% of the atoms' spin on one Zn, one Si and two Cu, one Cu atom nearby moves 1.2 Å towards the site, and then has 1 Cu at 2.36 Å, 2 Se at 2.48 to 2.79 Å, 1 Zn at 2.49 Å and 1 Si at 2.57 Å, while one other Cu atom moves 1.1 Å towards the site. At a charge of −2, one Cu atom nearby moves 1.3 Å towards the site, and then has 1 Cu at 2.31 Å, 1 Zn at 2.39 Å, 1 Se at 2.45 Å and 1 Si at 2.50 Å, while one other Cu atom moves 1.3 Å towards the site.", "At a charge of +2, DD-RSH-CAM leaves a force of 0.9 eV/Å, net of any in the perfect cell, on an atom, so that state might gain up to some tenths of an eV by relaxing.", "That near the conduction-band bottom, and at so high a charge, (−1/−2) may not lie in the gap at all, given the error of the correction for the cell's size. Not every starting structure settled in the search for a distortion that traps an electron at a charge of +2, so a lower state at a charge of +1 may have been missed."]}, "run_times": {"this_property": ["Our DFT code, r²SCAN DFPT permittivity and Born charges with their ground state (8 atoms, 128 k-points, further k-points of its own for the field's response): 56 s on 16 vCPUs (AMD EPYC).", "Our DFT code, RPA@r²SCAN dielectric matrix at one q-point with its ground state (8 atoms, 4 k-points, 648 empty bands, 150 eV screening cutoff): 11 s on 16 vCPUs (AMD EPYC).", "Our DFT code, DD-RSH-CAM single point (8 atoms, 5×5×5 k-mesh): 87 s on 16 vCPUs (AMD EPYC).", "Our DFT code, DD-RSH-CAM's screened stand-in single point with band energies (8 atoms, 5×5×5 k-mesh, bands at 2 k-points): 2.6 min on 16 vCPUs (AMD EPYC).", "Our DFT code, r²SCAN single point (8 atoms, 60 k-points): 18 s on 4 vCPUs (AMD EPYC 7R13).", "Our DFT code, HSE06 single point with band energies (8 atoms, 5×5×5 k-mesh, bands at 2 k-points): 68 s on 16 vCPUs (AMD EPYC).", "Our DFT code, r²SCAN single point with band energies (8 atoms, 128 k-points, bands at 4 k-points): 18 s on 4 vCPUs (Intel Xeon 6975P-C).", "Our DFT code, r²SCAN DFPT Γ-point phonons, permittivity and Born charges with their ground state (8 atoms, 128 k-points, further k-points of its own for the field's response): 6 s on one H100 GPU.", "pydefect, finite-size charge corrections, 17 runs: 2 to 3 s each on 4 vCPUs, summing to 39 s.", "Its runs, timed or not, include those on the perfect crystal, and the semilocal search for the defect's structures."]}}